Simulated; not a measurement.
{"series": "Mo(CH2CHCH2)Cp(CO)2* → Mo(CH2CHCH2)(CO)2* + (Cp)* (Cp is cyclopentadienyl, C5H5) on Mo(110)", "what_changes": "the layer that covers the face", "about": "These values are gathered from the members' own records, and the series may have further members that aren't given here. A pair of members is compared in the methods that have both. The methods disagree on it if two put it in opposite orders, each by more than any stated margin, and it's otherwise too close to tell if one is within that margin. Signs are counted likewise. A percentage is null where the mean size is within the margin. Agreement between methods doesn't show that they're right.", "quantities": [{"quantity": "the top above the free molecule, in eV", "methods_and_checks": ["Plane-wave PAW DFT. rev-vdW-DF2 made the structures and vibrations, from starts that learned potentials proposed, and r²SCAN+rVV10, optB88-vdW and RPBE are single points on those structures. optB88-vdW is close kin to rev-vdW-DF2, so their agreement shows little. RPBE has no dispersion, so it binds large fragments too weakly, to the slab and to each other. A star marks what is adsorbed. Energies are electronic, with no zero-point energy unless they say so. PET-MAD ran with D3 dispersion. A covered cell keeps its whole layer, and no barrier to getting through that is counted. Against 15 barriers of small molecules on Ru, Rh, Ir and NiAl, derived from measurements (three are those of functionals that match molecular beams, one of them RPBE), the mean absolute error was 0.41 eV (46% of the mean size) in rev-vdW-DF2, 0.50 (55%) in r²SCAN+rVV10, 0.35 (39%) in optB88-vdW and 0.16 (18%) in RPBE. On average rev-vdW-DF2 put the 7 from the gas 0.56 eV (77%) too low, the 5 splittings on the surface 0.29 eV (31%) too low and the 3 recombinations 0.28 eV (22%) too high. In rev-vdW-DF2, 29 differences between them of over 0.2 eV (0.87 on average) were 58% off, and 86% had the right sign. So rev-vdW-DF2 missed our pass mark (0.2 eV and 25%, with differences under 50% off and 85% right in sign). RPBE met it. Trends between faces are barely tested. No measured case had a halogen, a precursor or a large ligand, or was on Mo or a silicide. That check is of clean faces. Among spectators only two values were checked, water's binding among O on Ru and CO's barrier to burning among O on Rh (with 0.44 of a layer, against the measured 0.5), and the mean absolute error was 0.18 eV (20% of the mean size) in rev-vdW-DF2, 0.33 (37%) in r²SCAN+rVV10, 0.18 (21%) in optB88-vdW and 0.27 (30%) in RPBE. These are too few for a pass."], "members": [{"member": "none", "note": "The reactants are still whole on both sides of this saddle, so it only changes how they're bound. ", "rev-vdW-DF2": -3.73, "r²SCAN+rVV10": -4.14, "optB88-vdW": -3.48, "RPBE": -0.7}, {"member": "H*, 8 in the cell, or 4.6 a nm²", "note": "Its own record lists doubts.", "r²SCAN+rVV10": -3.73, "optB88-vdW": -2.91, "RPBE": -0.07}, {"member": "O*, 8 in the cell, or 4.6 a nm²", "note": "The reactants are still whole on both sides of this saddle, so it only changes how they're bound. Its own record lists doubts.", "rev-vdW-DF2": -2.56, "r²SCAN+rVV10": -3.01, "optB88-vdW": -2.22, "RPBE": 0.73}]}]}